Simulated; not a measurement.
{"formula": "K2MnSnCl6", "space_group": "P-1", "property": "altermagnetism and spin splitting", "method": {"name": "r²SCAN+U+rVV10 (U = 1.7 eV on Mn)", "program": "dft", "known_error": "Its classing of a given order agreed with a second analysis for all 137 antiferromagnets in our tests, so it is as sure as the calculated order and structure."}, "notes": ["The values leave out spin–orbit coupling.", "The remaining notes are on the crystal's structure and ground state.", "In our tests on five chlorides and bromides, the gap in r²SCAN with a U was up to 1.5 eV too narrow.", "r²SCAN+U+rVV10 can choose the wrong magnetic order, or give one to a crystal that really has none."], "values": {"is_altermagnet": false, "largest_spin_moment_within_a_sphere_μB": 4.47}, "structure": {"cell": {"a": 7.23, "b": 7.227, "c": 7.288, "alpha": 118.64, "beta": 90.48, "gamma": 119.3}, "sites": [["K", "2i", 0.2416, 0.5046, 0.7706], ["Mn", "1a", 0, 0, 0], ["Sn", "1f", 0.5, 0, 0.5], ["Cl", "2i", 0.1925, 0.4766, 0.1941], ["Cl", "2i", 0.2058, 0.071, 0.3348], ["Cl", "2i", 0.3094, 0.0134, 0.8357]], "relaxed_in": "r²SCAN+U+rVV10 (U = 1.7 eV on Mn)", "starting_structure": "a calculated one from the Alexandria database"}, "ground_state": {"method": "r²SCAN+U+rVV10", "program": "dft", "energy_above_hull_meV_per_atom": 40, "magnetic_order": "antiferromagnetic"}, "notes_on_the_results": {"notes": ["In the calculated order, spins are parallel out to 7.23 Å, and opposed in all of the Mn–Mn pairs at 7.29 Å and in none at 7.31 Å. The real crystal's pattern can be another.", "It isn't an altermagnet, since a translation takes one spin's atoms to the other's, which makes the two spins' bands the same at every k-point. None of the orders that were searched is one."]}}